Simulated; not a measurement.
{"formula": "Ti6PdGe", "space_group": "Pm-3", "property": "phonon-limited electrical resistivity", "method": {"name": "An attempt at harmonic phonons and their coupling to the electrons by linear response in r²SCAN, without spin–orbit coupling, and then at the Boltzmann equation, whose result our own script scales to the converged plasma energy", "program": "dft", "known_error": "In our tests it gave 0.35 to 1.6 times the measured resistivities of 37 compounds, and typically 0.85 times."}, "notes": ["The DFT code relaxed the crystal again in r²SCAN, where its volume is the same. Linear response gave its harmonic phonons and their coupling to the electrons, on a mesh that stands for a supercell 15 Å wide. The electrons' smearing of 0.4 eV, with which the phonons were calculated, can hide a weak charge-density wave. For the sums over the Fermi surface, the phonons and their coupling were interpolated onto a much denser mesh."], "caution": "Some of these results are doubtful; see the notes after them.", "values": {"resistivity_300K_microohm_cm": null}, "structure": {"cell": {"a": 5.038}, "sites": [["Ti", "6f", 0.2462, 0, 0.5], ["Pd", "1a", 0, 0, 0], ["Ge", "1b", 0.5, 0.5, 0.5]], "relaxed_in": "r²SCAN", "starting_structure": "a calculated one from the Alexandria database"}, "ground_state": {"method": "r²SCAN", "program": "dft", "energy_above_hull_meV_per_atom": 21, "magnetic_order": "ferromagnetic", "kind_of_order_is_decided_in_this_method": false}, "notes_on_the_results": {"notes": ["No value is given. The ground state has moments, which a run in PBEsol didn't keep, and this calculation is of the crystal without them.", "The run's numbers follow all the same. They may be far off.", "By the Boltzmann equation, phonons give a perfect crystal 106 μΩ cm at 300 K.", "Carriers, in r²SCAN: a plasma energy of 2.77 eV, 1.50 states per eV per atom at the Fermi level, and a root mean square speed of 0.18 × 10⁶ m/s. The density of states is averaged over much less than 0.1 eV, and a mean over that range differs from it.", "Scattering: λ = 0.73, and λ_tr = 0.76 with each collision counted by how much it turns the current. Half of λ_tr comes from phonons under 21.0 meV. The lifetime, by Drude's formula, is 6.00 fs.", "In μΩ cm, the resistivity is 1207 λ_tr over the square of the plasma energy in eV, times 0.94 for how fully 300 K excites the phonons, and times 0.94 for the rest: the current favours the states that scatter least, and the bands change within kT of the Fermi level. With only the temperature and the phonons' excitation changed, as in Ziman's formula, it rises by 0.374% per K at 300 K, and falls to 13.5 μΩ cm at 77 K, where that formula errs high. Half of the resistivity at 77 K comes from phonons under 18.2 meV.", "The mean free path, weighted by the current, is 1.47 nm. That is so short that a real crystal's resistivity would begin to saturate, below this value. A square wire 8 nm wide along an edge of the cubic cell would have 123 μΩ cm, if its walls scatter every electron diffusely. Wires in other directions may differ: in our two tests on cubic metals, they gave up to 7% more in NiAl, and about twice as much in ReO₃.", "By Drude's formula, the resistivity is scaled from the plasma energy on the Fermi surface's mesh to the converged one. The mean free path isn't scaled, and its change with the mesh isn't given. With an eighth of the points on the mesh for the Fermi surface, the resistivity comes out within 1%, and the wire's differs by under 1%. The full mesh's density of states is within 3% of the converged one. The phonons' own mesh wasn't refined. The phonons were calculated directly at none of the wavevectors that would double the primitive cell, so an instability there could be missed.", "The Fermi level lies on a narrow peak, where the density of states is 37% above its mean over about 0.2 eV either way. The smeared phonons don't feel that peak, and scattering would wash it out, so λ may be too high. Spin fluctuations are left out, and if they are strong here they would add to the resistivity.", "The remaining notes are on the crystal's structure and ground state.", "The magnetic order is undecided, since the lowest states are too close to rank with confidence. DFT often gives a metal weak moments that the real one lacks, so this one's may not be real."]}, "run_times": {"this_property": ["r²SCAN single point, 2 runs (8 atoms): 7 s (5×5×5 k-mesh) and 13 s (686 k-points) on 4 vCPUs (Intel Xeon).", "r²SCAN relaxation (8 atoms, 432 k-points, 4 steps): 19 s on 4 vCPUs (Intel Xeon).", "r²SCAN DFPT electron–phonon coupling with its ground state, Boltzmann resistivity and Eliashberg equations (8 atoms, 6×6×6 k-mesh, 3×3×3 q-mesh, 16×16×16 fine k- and q-mesh): 5.2 min on 60 vCPUs (Intel Xeon).", "Together these used 5.3 vCPU-hours."]}}